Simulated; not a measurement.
{"formula": "Hf3Ni2Si3", "space_group": "Cmcm", "property": "relaxed structure and formation energy", "method": {"name": "r²SCAN", "program": "dft", "known_error": "On alloys and other crystals with few anions or none in our tests, it missed measured formation enthalpies by 0.05 eV per atom and volumes by 1.5% on average. Its competing phases and elements may have used one too. Put on one zero, their energies agreed within 0.13 meV per atom in nine of ten, but about one magnetic run in fifty ended in another state."}, "notes": ["A learned potential took the relaxation's first steps, and DFT finished it. No distortion of lower symmetry was looked for, except any that an order of spins or orbitals brings, so the crystal may be unstable against one.", "The values with spin–orbit coupling rest on a further run, with no atom moved. All the others leave it out.", "The hull is built from a list of measured and predicted phases of these elements, in the same method. Most of those were relaxed by a learned potential and then loosely by DFT, which in a few left the potential's cell as it was.", "In our tests the cohesive energies of 22 transition metals missed by 0.4 eV per atom on average, and a compound carries its elements' errors in proportion.", "The states at the Fermi level are averaged over about 0.1 eV.", "A label such as Hf1 counts that element's sites, in the structure's order.", "The formation energy is relative to hcp Hf, ferromagnetic fcc Ni and diamond Si.", "Our list of phases has no other structure of this formula, so none was compared."], "structure": {"cell": {"a": 3.825, "b": 9.801, "c": 12.854}, "sites": [["Hf", "4c", 0, 0.1336, 0.25], ["Hf", "8f", 0, 0.4264, 0.1177], ["Ni", "8f", 0, 0.2814, 0.5881], ["Si", "4c", 0, 0.8385, 0.25], ["Si", "8f", 0, 0.1118, 0.0407]], "relaxed_in": "r²SCAN", "before_relaxation": {"source": "a measured one from the Crystallography Open Database", "space_group": "Cmcm", "cell": {"a": 3.831, "b": 9.862, "c": 13.003}, "sites": [["Hf", "4c", 0, 0.1337, 0.25], ["Hf", "8f", 0, 0.4268, 0.1177], ["Ni", "8f", 0, 0.2834, 0.5844], ["Si", "4c", 0, 0.8342, 0.25], ["Si", "8f", 0, 0.109, 0.0388]]}}, "values": {"formation_energy_eV_per_atom": -0.904, "energy_above_hull_meV_per_atom": 0, "cohesive_energy_eV_per_atom": 6.2, "band_gap_eV": 0.0, "states_at_fermi_level_per_eV_per_atom": 0.4, "unenhanced_sommerfeld_coefficient_mJ_per_K2_per_mol_of_atoms": 0.95, "density_g_per_cm3": 10.16, "volume_Å3_per_atom": 15.06, "magnetic_order": "none", "formation_energy_with_spin_orbit_eV_per_atom": -0.904, "band_gap_with_spin_orbit_eV": 0.0, "states_at_fermi_level_with_spin_orbit_per_eV_per_atom": 0.41, "dimensions_of_bonding": 3, "is_polar": false, "nearest_neighbours_Å": {"Ni–Si": 2.26, "Hf–Si": 2.7}, "neighbours": {"Hf1": "5 Si (2 at 2.70, 2 at 2.77 and 1 at 2.89 Å), 4 Ni at 2.95 Å and 6 Hf (4 at 3.27 and 2 at 3.34 Å)", "Hf2": "6 Si (2 at 2.70 and 4 at 2.82 Å), 4 Ni (2 at 2.82, 1 at 2.89 and 1 at 3.00 Å) and 5 Hf at 3.27 to 3.40 Å [1 more Si at 3.24 Å]", "Ni": "4 Si (2 at 2.26, 1 at 2.35 and 1 at 2.39 Å) and 6 Hf at 2.82 to 3.00 Å", "Si1": "2 Ni at 2.39 Å (121° apart) and 7 Hf (4 at 2.70, 2 at 2.77 and 1 at 2.89 Å)", "Si2": "3 Ni (2 at 2.26 and 1 at 2.35 Å), 1 Si at 2.43 Å and 5 Hf (1 at 2.70 and 4 at 2.82 Å)"}, "shortest_distances_of_other_pairs_Å": {"Ni–Ni": 3.03}, "lowest_mixture_of_other_formulas": [{"formula": "Hf2NiSi2", "space_group": "C2/m", "share_of_atoms": 0.625, "formation_energy_eV_per_atom": -0.899, "structure_is_from": "Alexandria"}, {"formula": "HfNiSi", "space_group": "Pnma", "share_of_atoms": 0.375, "formation_energy_eV_per_atom": -0.912, "structure_is_from": "the Materials Project"}], "energy_above_that_mixture_meV_per_atom": -1}, "measured": ["Measured at an unlisted temperature: a = 3.831 Å, b = 9.862 Å and c = 13.003 Å (Yarmolyuk et al., Kristallografiya 22, 726, 1977; COD 1531009). The relaxed volume is 1.9% smaller. In the measured cell, the relaxed fractional coordinates put every atom within 0.06 Å of its measured place.", "Measured: density 9.97 g/cm³ (orthorhombic, X-ray density, X-ray diffraction).", "Measured: volume 15.35 Å³/atom (diffraction)."], "notes_on_the_results": {"notes": ["The relaxed crystal is itself among the listed phases, one from the Materials Project, and the Materials Project or the COD lists a sample in its space group.", "No lower state came from starting with parallel or opposed spins."]}, "run_times": {"relaxation_and_ground_state": ["r²SCAN single point, 2 runs (16 atoms): 14 s (40 k-points, spin-polarised) and 19 s (180 k-points, light settings) on 4 vCPUs (AMD EPYC).", "r²SCAN single point, 9 runs: from 12 s (16 atoms, 180 k-points, spin-polarised, light settings) to 34 s (32 atoms, 90 k-points, spin-polarised, light settings) on 16 vCPUs (AMD EPYC), summing to 2.9 min.", "r²SCAN relaxation (16 atoms, 160 k-points, 6 steps): 21 s on 16 vCPUs (AMD EPYC).", "r²SCAN single point with band energies (16 atoms, 192 k-points, bands at 198 k-points): 54 s on 16 vCPUs (Intel Xeon).", "r²SCAN single point with density of states (16 atoms, 96 k-points, 768-point k-mesh for the density of states): 15 s on 16 vCPUs (AMD EPYC).", "r²SCAN+SOC single point with density of states (16 atoms, 96 k-points, 768-point k-mesh for the density of states): 57 s on 16 vCPUs (AMD EPYC).", "Together these used 88 vCPU-minutes."]}}